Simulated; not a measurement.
{"formula": "Pt2Sb", "space_group": "C2/m", "property": "relaxed structure and formation energy", "method": {"name": "r²SCAN", "program": "our DFT code", "known_error": "On compounds other than oxides and halides in our tests, it missed measured formation enthalpies by 0.06 eV per atom and volumes by 1.6% on average. Its competing phases and elements may have used any of our builds. Put on one zero, their energies agreed within 0.13 meV per atom in nine of ten, but about one magnetic run in fifty ended in another state."}, "notes": ["A learned potential took the relaxation's first steps, and DFT finished it. No distortion of lower symmetry was looked for, except any that an order of spins or orbitals brings, so the crystal may be unstable against one.", "The values with spin–orbit coupling rest on a further run, with no atom moved. All the others leave it out. In our tests on six compounds, our DFT code and VASP differed by 0.01 eV per atom on average in the coupling's effect on the formation energy.", "The hull is built from a list of measured and predicted phases of these elements, in the same method. Most of those were relaxed by a learned potential and then loosely by DFT, which in a few left the potential's cell as it was.", "In our tests the cohesive energies of 22 transition metals missed by 0.4 eV per atom on average, and a compound carries its elements' errors in proportion.", "The states at the Fermi level are averaged over about 0.1 eV.", "A label such as Pt1 counts that element's sites, in the structure's order.", "The formation energy is relative to fcc Pt and rhombohedral Sb."], "structure": {"cell": {"a": 11.214, "b": 3.769, "c": 5.534, "beta": 109.11}, "sites": [["Pt", "4i", 0.0352, 0, 0.2681], ["Pt", "4i", 0.368, 0, 0.3217], ["Sb", "4i", 0.3177, 0, 0.8214]], "relaxed_in": "r²SCAN", "before_relaxation": {"source": "a calculated one from the Alexandria database", "space_group": "C2/m", "cell": {"a": 11.22, "b": 3.829, "c": 5.587, "beta": 110.11}, "sites": [["Pt", "4i", 0.0364, 0, 0.2676], ["Pt", "4i", 0.3691, 0, 0.3267], ["Sb", "4i", 0.3177, 0, 0.8237]]}}, "values": {"formation_energy_eV_per_atom": -0.273, "energy_above_hull_meV_per_atom": 64, "cohesive_energy_eV_per_atom": 4.91, "band_gap_eV": 0.0, "states_at_fermi_level_per_eV_per_atom": 0.5, "unenhanced_sommerfeld_coefficient_mJ_per_K2_per_mol_of_atoms": 1.17, "density_g_per_cm3": 15.38, "volume_Å3_per_atom": 18.42, "magnetic_order": "none", "formation_energy_with_spin_orbit_eV_per_atom": -0.23, "band_gap_with_spin_orbit_eV": 0.0, "states_at_fermi_level_with_spin_orbit_per_eV_per_atom": 0.49, "dimensions_of_bonding": 3, "is_polar": false, "nearest_neighbours_Å": {"Pt–Sb": 2.64}, "neighbours": {"Pt1": "2 Sb at 2.66 Å and 6 Pt at 2.74 to 2.92 Å", "Pt2": "4 Sb (1 at 2.64, 2 at 2.73 and 1 at 3.00 Å) and 5 Pt (2 at 2.74, 2 at 2.88 and 1 at 2.97 Å)", "Sb": "6 Pt at 2.64 to 3.00 Å"}, "shortest_distances_of_other_pairs_Å": {"Sb–Sb": 3.42}, "lowest_mixture_of_other_formulas": [{"formula": "Pt5Sb2", "space_group": "Cmcm", "share_of_atoms": 0.583, "formation_energy_eV_per_atom": -0.302, "structure_is_by_analogy": true}, {"formula": "Pt3Sb2", "space_group": "R32", "share_of_atoms": 0.417, "formation_energy_eV_per_atom": -0.387, "structure_is_from": "our own calculations"}], "energy_above_that_mixture_meV_per_atom": 64}, "notes_on_the_results": {"notes": ["Another structure of this formula, one built by analogy with a form of PtSnSb, in space group Aea2, lies 59 meV per atom below the crystal. That structure has a formation energy of −0.332 eV per atom and 18.9 Å³ per atom, and is listed with 12 atoms in its primitive cell. On its own mesh of k-points, that structure's gap is zero in r²SCAN.", "No lower state came from starting with parallel spins."]}, "run_times": {"relaxation_and_ground_state": ["The learned potential PET-MAD, first guess at the structure, which DFT may not use (6 atoms): 11 s on 4 vCPUs (AMD EPYC).", "Our DFT code, r²SCAN single point, 4 runs (6 atoms): from 7 s (315 k-points, light settings) to 21 s (315 k-points, spin-polarised, light settings) on 4 vCPUs (Intel Xeon), summing to 52 s.", "Our DFT code, r²SCAN single point (6 atoms, 972 k-points): 15 s on 16 vCPUs (Intel Xeon).", "Our DFT code, r²SCAN relaxation, 2 runs (6 atoms): 8 s (360 k-points, 7 steps) and 17 s (972 k-points, 5 steps) on 16 vCPUs (Intel Xeon).", "Our DFT code, r²SCAN single point with band energies (6 atoms, 432 k-points, bands at 524 k-points): 17 s on 16 vCPUs (Intel Xeon).", "Our DFT code, r²SCAN single point with density of states (6 atoms, 243 k-points, 1,944-point k-mesh for the density of states): 7 s on 16 vCPUs (Intel Xeon).", "Our DFT code, r²SCAN+SOC single point with density of states (6 atoms, 243 k-points, 1,944-point k-mesh for the density of states): 47 s on 16 vCPUs (Intel Xeon).", "Together these used 34 vCPU-minutes."]}}